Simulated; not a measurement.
{"reaction": "[SiO(OH)₃]⁻ + C₃H₆O₃ ⇌ [Si(C₃H₄O₃)(OH)₃]⁻ + H₂O", "what": "Exchange of hydroxide, oxide or water for C₃H₆O₃, to give Si(IV) with 1 × L-lactate, at a net charge of −1", "ligand": {"name": "L-lactate", "as_a_neutral_molecule": "C₃H₆O₃", "SMILES_without_its_movable_protons,_and_with_its_donors_numbered": "[O-:1][C@@H](C)C([O-:2])=[O:3]"}, "about": "An equilibrium in water at 25 °C and infinite dilution, of the sort that decides what wet etches, cleans and polishes dissolve and keep in solution. A complex here has one central atom, and is given in its lowest form found, with whatever number of bound waters that has. Ions and ligands are crossed to fill series, so many of these species would really precipitate, polymerise or react further, or form too slowly to be seen, and none of that is considered.", "series": ["Exchange of hydroxide, oxide or water for C₃H₆O₃, to give M(IV) with 1 × L-lactate, at a net charge of −1", "Exchange of hydroxide, oxide or water for L, with a charge of 0, to give Si(IV) with 1 × L, at a net charge of −1", "Exchange of hydroxide, oxide or water for C₃H₆O₃, to give Si(IV) with n × L-lactate, at a net charge of −1", "Exchange of hydroxide, oxide or water for C₃H₆O₃, to give Si(IV) with 1 × L-lactate, at a net charge of q"], "method": {"solvent": "There are two models of the water, both inside a continuum. The fuller one gives each solute 12 explicit outer waters, beyond any that are bound to its centre. The other has no outer waters. The continuum has no hydrogen bonds, and hydrates small or highly charged ions too weakly, so without outer waters a reaction that neutralises charge is often too favourable by many powers of ten.", "structures": "The learned potential OrbMol-v2, with a cheap continuum and corrections from DFT, searched the number of bound waters, the donors, the protons' places, the shape and the conformation. The lowest forms were then relaxed in B3LYP-D4 by PySCF, in C-PCM water with SMD's radii, with def2-SVP on H to F, def2-TZVP on heavier atoms (less the main groups' f functions), and diffuse functions on N, chalcogens and halogens. They were ranked by their free energy in ωB97M-V, the main method, less 8 kJ/mol for each bound water, which is our estimate of its gain from outer waters. The lowest was given outer waters, as were any close second and any likely form with one or two more bound waters, which may last only among outer ones. The lowest of those was then taken, by that method and the potential's vibrations, or by DFT's own where those were in doubt. It's used in every method. The model with no outer waters uses the form from which that cluster was begun, which needn't be its own lowest. Except under its clusters, a species is described below as it is with no outer waters.", "outer_waters": "The learned potential searched about 250 arrangements of the outer waters on that form, and B3LYP-D4 relaxed the whole of the likeliest cluster in which the solute keeps its protons and ligands. Its vibrations are from one-sided differences of DFT's forces, less the potential's estimate of their anharmonic error. A solute X has the chemical potential of X(H₂O)₁₂, less that of (H₂O)₁₂ at a twelfth of the liquid's concentration. One minimum so stands for the liquid's many arrangements. Bound waters may come off as it relaxes, which leaves more than 12 outer ones, and those further ones are subtracted at water's own chemical potential. The solute's conformation isn't searched again among the waters, so it may keep an inner hydrogen bond that they would really open. A free ligand, or an ion with only water's ligands, usually has the mean of two or three independent searches. Any CCSD(T) value with outer waters is ωB97M-V's, plus what CCSD(T) changes in the reaction without them, in which each proton is for this counted as H₃O⁺ less H₂O. There is none if a species has another form among the waters.", "free_energies": "All methods share the terms for nuclear motion: a rigid rotor with B3LYP-D4's unscaled harmonic vibrations, from differences of its forces, with Grimme's free-rotor entropy for modes under about 100 cm⁻¹. Small imaginary wavenumbers, which waters' nearly free turns often give, count as real. The terms include the spin's multiplicity and the symmetry number, which for a complex and its clusters is that of its donors on the nearest ideal polyhedron, halved if it's chiral and its ligand isn't. A linear complex has the whole molecule's, if that is larger. Other forms, conformers and orbital degeneracy aren't counted. Solutes are at 1 mol/L, and water is the pure liquid.", "energies": "Final energies are single points by PySCF, in the def2-TZVPD basis with density fitting, in SMD's continuum of water at 25 °C, with SMD18's radii for Br and I and at least 2 Å for each metal. Elements past Kr have def2's scalar-relativistic core potentials, and there is no other relativity, no spin–orbit coupling and no counterpoise correction. The second continuum is C-PCM, with 1.2 times the van der Waals radii (1.32 Å for H, and at least 2.4 Å for metals) and no surface tensions. The values in a vacuum are on the same structures. There most ions with two or more negative charges don't bind their last electrons, which only the basis holds in. CCSD(T) is a composite estimate of its basis limit in a vacuum, with ωB97M-V's solvation energy added: Hartree–Fock in quadruple zeta, MP2's correlation extrapolated from triple and quadruple zeta (both by PySCF), and Psi4's DLPNO-CCSD(T) less its local MP2 in triple zeta, with its normal cut-offs, but for a tight one on pairs and looser ones on triples. The bases are jun-cc-pV(n+d)Z for H, B to F and Al to Cl, cc-pwCVnZ for the d block, and aug-cc-pwCVnZ less its highest diffuse shell for the heavier p block, with core potentials from Cu on. The d block's outer cores and the heavier p block's d shells are correlated, and other cores are frozen. On 14 small reactions of ours, the local approximation was 0.014 eV (0.6% of their mean size) from canonical CCSD(T) on average, and at most 0.04 eV (3%), and bound every complex a little too weakly.", "water": "With outer waters, a water molecule's chemical potential is the step from (H₂O)₁₂ to (H₂O)₁₃, by the means of about 16 searches of each. Without them, it's that of one molecule in the continuum, at 55.34 mol/L.", "properties": "Charges, spins and Wiberg's bond orders are of ωB97M-V's orbitals in SMD, in intrinsic atomic orbitals that are built on the free atoms' Hartree–Fock orbitals. The frontier levels are that calculation's too, where the lowest empty one is often a diffuse state, and the dipole is about the centre of mass.", "tests": "Of 464 species that were searched again with twice the starts, 13 came out over 14 kJ/mol lower with outer waters, which is 2.5 powers of ten in a constant, and 13 as much higher. The largest fall was 25 kJ/mol. Of 925 searches of outer waters on ions that had several, 1 ended over 25 kJ/mol above their middle one, or the lower of two. Such a stray is left out, but wouldn't be noticed in a complex with a ligand, which nearly always has only one. In 189 reactions with no outer waters, ωB97M-V/def2-QZVPPD was 2.9 kJ/mol from the main method on average (4.2% of their free energies' mean size). In 189 reactions with no outer waters, ωB97M-V by Psi4 was 0.9 kJ/mol from the main method on average (1.3% of their free energies' mean size).", "runs": "The runs below include those on rival forms, whose warnings needn't apply to the forms that are used."}, "results": [{"model": "with 12 outer waters", "equation": "[SiO(OH)₃]⁻ + C₃H₆O₃ ⇌ [Si(C₃H₄O₃)(OH)₃]⁻ + H₂O", "known_error": "We found too few measured constants of this sort to check it. As a rough guide, this is the check of our binding constants. Against 553 binding constants that were measured, or follow from measured constants, ωB97M-V's values with 12 outer waters were 2.5 powers of ten off on average (50% of their mean size), with a mean error of +1.8.", "scatter": "Independent searches of one solute's outer waters scatter by about 6 kJ/mol, which here is a standard deviation of about 1.4 in the value.", "log₁₀ K of exchange": {"ωB97M-V": 6.2, "PBE0-D3(BJ)": 4.0, "r²SCAN-D4": 3.9, "CCSD(T)": 6.2}, "agreement": "The 4 methods agree in sign, and span 2.3, or 37% of ωB97M-V's value. They share the structures and the model of the water, whose errors aren't in that spread."}, {"model": "with no outer waters", "equation": "[SiO(OH)₃]⁻ + C₃H₆O₃ ⇌ [Si(C₃H₄O₃)(OH)₃]⁻ + H₂O", "known_error": "We found too few measured constants of this sort to check it. As a rough guide, this is the check of our binding constants. Against 553 binding constants that were measured, or follow from measured constants, ωB97M-V's values with no outer waters were 9.3 powers of ten off on average (185% of their mean size), with a mean error of +9.3.", "log₁₀ K of exchange": {"ωB97M-V": 10.0, "PBE0-D3(BJ)": 9.9, "r²SCAN-D4": 9.9, "LC-ωPBE-D3(BJ)": 10.6, "CCSD(T)": 10.0}, "agreement": "The 5 methods agree in sign, and span 0.7, or 7% of ωB97M-V's value. They share the structures and the model of the water, whose errors aren't in that spread.", "in_another_continuum": {"ωB97M-V in C-PCM": 12.3}}], "free_energy's_parts_kJ_per_mol": {"ωB97M-V energy in a vacuum": -165.3, "ωB97M-V SMD solvation": 84.8, "B3LYP-D4 nuclear motion, with spin and symmetry": 23.3, "total with no outer waters": -57.2, "ωB97M-V change to the model with outer waters": 21.5, "total with 12 outer waters": -35.6}, "species": [{"species": "[SiO(OH)₃]⁻", "spin": "singlet", "coordination_number": 4, "shape": "tetrahedral", "bonds_to_the_centre": [{"donor": "O", "B3LYP-D4_lengths_Å": [1.571], "ωB97M-V_bond_orders": [1.11]}, {"donor": "OH", "B3LYP-D4_lengths_Å": [1.67, 1.67, 1.68], "ωB97M-V_bond_orders": [0.67, 0.67, 0.66]}], "ωB97M-V_charges_e": {"Si": 1.86, "OH, on average": -0.54, "O": -1.24}, "most_positive_proton": {"on": "O", "ωB97M-V_charge_e": 0.41, "B3LYP-D4_bond_length_Å": 0.968}, "ωB97M-V_levels_eV": {"highest filled": -9.656, "lowest empty": 0.748}, "ωB97M-V_dipole_D": 3.57, "ωB97M-V_SMD_solvation_energy_kJ_per_mol": -329.1, "CCSD_T1_diagnostic": 0.0133, "B3LYP-D4_zero_point_energy_kJ_per_mol": 117.5, "symmetry_number": 3, "searched": {"relaxations by the learned potential": 264, "constitutions ranked by DFT": 7, "forms that DFT began to relax": 6}, "other_forms": [{"form": "[Si(OH)₅]⁻", "spin": "singlet", "shape": "trigonal bipyramidal", "donors": {"OH": 5}, "free_energy_above_it_with_no_outer_waters_kJ_per_mol": {"ωB97M-V": 16.2, "PBE0-D3(BJ)": 18.6, "r²SCAN-D4": 14.7, "LC-ωPBE-D3(BJ)": 17.8}}], "forms_compared_with_outer_waters": {"about": "Each is from its own search, and as DFT left it. Their free energies are by ωB97M-V and the learned potential's vibrations, and are unsure by about 10 kJ/mol. ", "forms": [{"form": "[SiO(OH)₃]⁻", "spin": "singlet", "shape": "tetrahedral", "donors": {"OH": 3, "O": 1}, "free_energy_kJ_per_mol": 0}, {"form": "[Si(OH)₅]⁻", "spin": "singlet", "shape": "trigonal bipyramidal", "donors": {"OH": 5}, "free_energy_kJ_per_mol": 39}]}, "its_clusters_with_outer_waters": [{"hydrogen_bonds_given_to_the_outer_waters": 3, "hydrogen_bonds_taken_from_them": 6, "ωB97M-V_charge_on_them_e": -0.25, "B3LYP-D4_bonds_to_the_centre_Å": {"O": [1.594], "OH": [1.651, 1.658, 1.659]}, "ωB97M-V_chemical_potential_less_that_with_no_outer_waters_kJ_per_mol": -25.1}, {"hydrogen_bonds_given_to_the_outer_waters": 3, "hydrogen_bonds_taken_from_them": 6, "ωB97M-V_charge_on_them_e": -0.25, "B3LYP-D4_bonds_to_the_centre_Å": {"O": [1.597], "OH": [1.651, 1.655, 1.659]}, "ωB97M-V_chemical_potential_less_that_with_no_outer_waters_kJ_per_mol": -25.3}]}, {"species": "C₃H₆O₃", "spin": "singlet", "the_ligands'_movable_protons_are_on": {"alcohol O": 1, "carboxyl O": 1}, "most_positive_proton": {"on": "O", "ωB97M-V_charge_e": 0.423, "B3LYP-D4_bond_length_Å": 0.983}, "ωB97M-V_most_negative_donor's_charge_e": -0.63, "ωB97M-V_levels_eV": {"highest filled": -10.341, "lowest empty": 0.957}, "ωB97M-V_dipole_D": 5.71, "ωB97M-V_SMD_solvation_energy_kJ_per_mol": -52.0, "CCSD_T1_diagnostic": 0.0137, "B3LYP-D4_zero_point_energy_kJ_per_mol": 247.4, "symmetry_number": 1, "searched": {"relaxations by the learned potential": 132, "constitutions ranked by DFT": 1, "forms that DFT began to relax": 4}, "its_clusters_with_outer_waters": [{"hydrogen_bonds_given_to_the_outer_waters": 2, "hydrogen_bonds_taken_from_them": 3, "ωB97M-V_charge_on_them_e": 0.04, "ωB97M-V_chemical_potential_less_that_with_no_outer_waters_kJ_per_mol": 10.1}, {"hydrogen_bonds_given_to_the_outer_waters": 2, "hydrogen_bonds_taken_from_them": 3, "ωB97M-V_charge_on_them_e": 0.05, "ωB97M-V_chemical_potential_less_that_with_no_outer_waters_kJ_per_mol": 19.7}, {"hydrogen_bonds_given_to_the_outer_waters": 2, "hydrogen_bonds_taken_from_them": 3, "ωB97M-V_charge_on_them_e": 0.04, "ωB97M-V_chemical_potential_less_that_with_no_outer_waters_kJ_per_mol": 4.3}]}, {"species": "[Si(C₃H₄O₃)(OH)₃]⁻", "spin": "singlet", "coordination_number": 5, "shape": "trigonal bipyramidal", "opposite_each_other": ["OH and carboxyl O of C₃H₄O₃"], "bonds_to_the_centre": [{"donor": "alcohol O of C₃H₄O₃", "B3LYP-D4_lengths_Å": [1.684], "ωB97M-V_bond_orders": [0.67]}, {"donor": "carboxyl O of C₃H₄O₃", "B3LYP-D4_lengths_Å": [1.976], "ωB97M-V_bond_orders": [0.37]}, {"donor": "OH", "B3LYP-D4_lengths_Å": [1.671, 1.676, 1.703], "ωB97M-V_bond_orders": [0.7, 0.69, 0.62]}], "ωB97M-V_charges_e": {"Si": 1.87, "C₃H₄O₃": -1.25, "OH, on average": -0.54}, "most_positive_proton": {"on": "O", "ωB97M-V_charge_e": 0.404, "B3LYP-D4_bond_length_Å": 0.968}, "ωB97M-V_levels_eV": {"highest filled": -9.873, "lowest empty": 0.842}, "ωB97M-V_dipole_D": 4.47, "ωB97M-V_SMD_solvation_energy_kJ_per_mol": -265.5, "CCSD_T1_diagnostic": 0.0137, "B3LYP-D4_zero_point_energy_kJ_per_mol": 307.7, "symmetry_number": 1, "searched": {"relaxations by the learned potential": 176, "constitutions ranked by DFT": 18, "forms that DFT began to relax": 9}, "B3LYP-D4_harmonic_wavenumbers_cm⁻¹": "56 86 143 174 201 239 259 264 325 354 372 394 417 431 444 492 598 663 677 719 772 798 827 877 909 913 932 964 1068 1122 1147 1306 1338 1372 1399 1438 1447 1680 3035 3040 3125 3134 3817 3830 3839", "B3LYP-D4_atoms_Å": "Si 0.000 0.000 0.000; O 1.150 -0.005 -1.230; C 1.073 -0.917 -2.312; C 2.270 -1.863 -2.325; C -0.251 -1.670 -2.191; O -0.629 -2.492 -3.032; O -0.904 -1.349 -1.126; H 1.042 -0.347 -3.258; H 3.202 -1.282 -2.397; H 2.215 -2.541 -3.190; H 2.298 -2.464 -1.402; O 0.104 -1.181 1.184; O -1.406 0.895 -0.115; O 0.766 1.221 0.906; H -0.241 -2.044 0.915; H -2.104 0.462 -0.625; H 1.688 1.032 1.121", "its_clusters_with_outer_waters": [{"hydrogen_bonds_given_to_the_outer_waters": 3, "hydrogen_bonds_taken_from_them": 7, "ωB97M-V_charge_on_them_e": -0.27, "B3LYP-D4_bonds_to_the_centre_Å": {"alcohol O of C₃H₄O₃": [1.694], "carboxyl O of C₃H₄O₃": [1.902], "OH": [1.668, 1.673, 1.714]}, "ωB97M-V_chemical_potential_less_that_with_no_outer_waters_kJ_per_mol": -1.3}], "the_first_cluster's_B3LYP-D4_atoms_Å": "Si 0.000 0.000 0.000; O 1.027 -0.030 -1.347; C 0.741 -0.881 -2.452; C 1.831 -1.931 -2.635; C -0.624 -1.502 -2.176; O -1.215 -2.269 -2.955; O -1.099 -1.151 -1.041; H 0.653 -0.267 -3.364; H 2.798 -1.433 -2.795; H 1.613 -2.561 -3.509; H 1.903 -2.572 -1.742; O 0.140 -1.247 1.106; O -1.300 1.043 0.075; O 0.985 1.088 0.885; H -0.535 -1.962 1.057; H -2.183 0.646 -0.102; H 1.857 0.738 1.176; O 2.407 2.268 -2.097; H 2.167 2.887 -1.379; H 1.951 1.436 -1.835; O -1.781 3.631 3.265; H -1.640 3.750 2.288; H -1.249 4.324 3.684; O 1.315 -1.115 3.532; H 0.858 -1.215 2.657; H 0.836 -0.372 3.938; O -2.731 -0.571 2.727; H -3.282 -0.560 3.524; H -1.965 0.029 2.923; O -0.328 -2.631 -5.548; H -0.633 -2.499 -4.620; H -1.143 -2.681 -6.068; O -2.025 -2.952 1.390; H -2.550 -2.947 0.563; H -2.365 -2.192 1.911; O -3.467 -2.760 -1.083; H -2.800 -2.679 -1.797; H -4.143 -3.369 -1.415; O -3.813 -0.164 0.156; H -3.758 -1.039 -0.279; H -3.548 -0.329 1.088; O 1.408 3.640 0.202; H 2.023 4.037 0.837; H 1.277 2.700 0.509; O -1.375 3.721 0.577; H -1.402 2.749 0.392; H -0.424 3.930 0.455; O -0.603 1.126 3.278; H -0.036 1.178 2.477; H -1.005 2.023 3.356; O 3.307 0.025 1.988; H 2.728 -0.378 2.681; H 3.837 0.689 2.454"}], "run_times": ["a search by a learned potential (OrbMol-v2, with a cheap continuum), with single points by B3LYP-D4 in C-PCM water in PySCF, 3 runs (3 to 12 atoms): 18 to 79 s each on 8 vCPUs (AMD EPYC).", "relaxation of the likeliest forms by B3LYP-D4 in C-PCM water, in PySCF, 3 runs (3 to 12 atoms): 17 to 200 s each on 4 vCPUs (AMD EPYC).", "a search by a learned potential (OrbMol-v2, with a cheap continuum), with single points and forces by B3LYP-D4 in C-PCM water in PySCF, 2 runs (14 to 23 atoms): 115 to 607 s each on 8 vCPUs (AMD EPYC).", "vibrations by B3LYP-D4 in C-PCM water, in PySCF, 4 runs (3 to 12 atoms): 5 to 208 s each on 4 vCPUs (AMD EPYC).", "def2-TZVPD single points in PySCF, in four functionals in SMD water, and in ωB97M-V also in C-PCM and a vacuum, 11 runs (3 to 17 atoms): 11 to 429 s each on 4 vCPUs (AMD EPYC, Intel Xeon).", "a search for forms with more bound waters by a learned potential (OrbMol-v2, with a cheap continuum), with single points by B3LYP-D4 in C-PCM water in PySCF, 2 runs (14 to 20 atoms): 29 to 49 s each on 8 vCPUs (AMD EPYC).", "a search of outer waters by a learned potential (OrbMol-v2, with a cheap continuum), 8 runs (44 to 53 atoms): 484 to 1,018 s each on 32 vCPUs (AMD EPYC, Intel Xeon).", "relaxation with outer waters by B3LYP-D4 in C-PCM water, in PySCF, 8 runs (44 to 53 atoms): 468 to 834 s each on 16 vCPUs (AMD EPYC, Intel Xeon).", "def2-TZVPD single points in PySCF, in three functionals in SMD water, 8 runs (44 to 53 atoms): 587 to 1,118 s each on 16 vCPUs (AMD EPYC, Intel Xeon).", "vibrations with outer waters by B3LYP-D4 in C-PCM water, in PySCF, 7 runs (44 to 53 atoms): 1,438 to 2,315 s each on 32 vCPUs (AMD EPYC, Intel Xeon).", "relaxation of the likeliest forms by B3LYP-D4 in C-PCM water, in PySCF (20 atoms): 353 s on 8 vCPUs (AMD EPYC).", "vibrations by B3LYP-D4 in C-PCM water, in PySCF (17 atoms): 270 s on 16 vCPUs (Intel Xeon)."]}